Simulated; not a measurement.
{"formula": "In3Al5O12", "space_group": "Ia-3d", "property": "effective masses", "method": {"name": "r²SCAN without spin–orbit coupling or phonons, as the bare bands' conductivity masses, averaged over each edge's carriers at 300 K", "program": "The DFT code and BoltzTraP2 26.3.1", "known_error": "We have no test on bands as narrow as its holes', whose masses depend strongly on the functional, and whose real carriers often hop as small polarons, while in our tests the electrons' masses of 12 semiconductors were 8% off HSE06's."}, "notes": ["The distance to the next band is the least at one k-point, among the states within 0.1 eV of the edge.", "Coordinates of k are in the reciprocal axes of the conventional cell.", "The remaining notes are on the crystal's structure and ground state.", "The gap in r²SCAN is typically 20 to 30% too narrow, by our tests."], "structure": {"cell": {"a": 11.834}, "sites": [["In", "24c", 0.125, 0, 0.25], ["Al", "16a", 0, 0, 0], ["Al", "24d", 0.375, 0, 0.25], ["O", "96h", 0.0287, 0.0521, 0.6499]], "relaxed_in": "r²SCAN", "starting_structure": "a calculated one from the Alexandria database"}, "values": {"electron_mass_mₑ": 0.31, "electron_density_of_states_mass_mₑ": 0.31, "effective_density_of_conduction_states_at_300_K_per_cm3": 4.3e+18, "conduction_bottom_at": "Γ", "distance_to_the_next_conduction_band_eV": 1.91, "hole_mass_mₑ": 14, "hole_density_of_states_mass_mₑ": 21, "effective_density_of_valence_states_at_300_K_per_cm3": 2.4e+21, "valence_top_at": "near k = (0.66, 0.27, 0.27)", "distance_to_the_next_valence_band_eV": 0.0}, "ground_state": {"method": "r²SCAN", "program": "dft", "energy_above_hull_meV_per_atom": 48, "magnetic_order": "none"}, "run_times": {"this_property": ["r²SCAN single point with band energies, 3 runs (80 atoms, 3×3×3 k-mesh): from 22 s (bands at 1 k-point) to 35 s (bands at 8 k-points) on 4 vCPUs (Intel Xeon), summing to 91 s.", "r²SCAN single point with band energies, 4 runs (80 atoms, 3×3×3 k-mesh): from 3 s (bands at 25 k-points) to 8 s (bands at 320 k-points) on one H100 GPU, summing to 19 s.", "r²SCAN single point with band energies (80 atoms, 3×3×3 k-mesh, bands at 320 k-points): 2.7 min on 16 vCPUs (AMD EPYC).", "BoltzTraP2, band interpolation and Boltzmann transport (80 atoms, 25 bands, 128 irreducible k-points): 6 s on 4 vCPUs (AMD EPYC).", "Together these used 50 vCPU-minutes and 19 s of an H100."]}}